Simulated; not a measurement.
{"formula": "Ru2ZrIn", "space_group": "Fm-3m", "property": "plasma frequency and Fermi velocity", "method": {"name": "r²SCAN", "program": "The DFT code and BoltzTraP2 26.3.1", "known_error": "In our tests on 28 metals, its plasma frequencies missed the measured ones by 13% in the median and were mostly too high, most of all in the magnets Fe and FeSn, at 1.7 and 2.6 times the measured."}, "notes": ["BoltzTraP2 interpolated the bands from 120 irreducible k-points. The sums over the Fermi surface are at 300 K, without spin–orbit coupling. The plasma frequency is Drude's, unscreened. All electrons are taken to have one mean free path λ, which isn't calculated. Correlations that make electrons heavier are left out."], "values": {"plasma_frequency_eV": 4.28, "rms_fermi_velocity_1e5_m_per_s": 3.48, "resistivity_times_mean_free_path_1e-16_ohm_m2": 10.1}, "structure": {"cell": {"a": 6.45}, "sites": [["Ru", "8c", 0.25, 0.25, 0.25], ["Zr", "4a", 0, 0, 0], ["In", "4b", 0.5, 0.5, 0.5]], "relaxed_in": "r²SCAN", "starting_structure": "a calculated one from the Alexandria database"}, "ground_state": {"method": "r²SCAN", "program": "dft", "energy_above_hull_meV_per_atom": 24, "magnetic_order": "none"}, "notes_on_the_results": {"notes": ["On their own k-mesh, these sums have 0.97 states per eV and atom at the Fermi level."]}, "run_times": {"this_property": ["r²SCAN single point with band energies, 3 runs (4 atoms, 9×9×9 k-mesh): from 6 s (bands at 47 k-points) to 12 s (bands at 320 k-points) on 4 vCPUs (AMD EPYC), summing to 25 s.", "BoltzTraP2, band interpolation and Boltzmann transport, 2 runs (4 atoms, 3 bands): 4 s (47 irreducible k-points) and 5 s (120 irreducible k-points) on 4 vCPUs (AMD EPYC).", "Together these used 2.3 vCPU-minutes."]}}